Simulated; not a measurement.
{"material": "amorphous C₉₅H₅ at 3.457 g/cm³", "nominal_atomic_percent": {"C": 95.0, "H": 5.0}, "how_its_cells_were_made": "Learned potentials (NEPs) cooled 6 melts of about 104 atoms (starting temperature 4000 K) at 35 to 560 K/ps, at the stated density. Of several coolings of each, the amorphous one of lowest energy was annealed by the learned potential PET-MAD. The amorphous ones were 6 from NEP89. VASP, in r²SCAN+rVV10 without spin, then relaxed each glass's atoms at 0 K. Springs hindered gas molecules from forming while it was hot. The density is an input. So fast a quench leaves far more dangling bonds than a real film has, and the composition may really crystallise or unmix.", "cell": "Number 1 of 6. One cell's values scatter about the glass's.", "atoms_in_the_cell": {"C": 100, "H": 6}, "structure": {"method": "A learned potential's quench, last relaxed in r²SCAN+rVV10 by our DFT code.", "cubic_cell_side_angstrom": 8.339, "positions_angstrom": {"C": [[0.99, 6.46, 4.2], [4.63, 7.75, 2.47], [2.27, 6.01, 8.27], [3.72, 6.6, 4.42], [2.55, 1.19, 0.32], [5.91, 1.64, 7.02], [8.09, 2.6, 5.29], [5.48, 6.89, 7.35], [2.24, 2.94, 3.48], [1.72, 7.69, 1.55], [0.97, 2.34, 3.19], [1.38, 4.96, 7.74], [8.08, 8.11, 2.87], [0.28, 8.23, 1.43], [1.18, 2.63, 5.98], [5.7, 2.99, 6.49], [4.32, 7.78, 0.94], [7.18, 6.9, 2.87], [7.01, 2.99, 0.56], [3.12, 1.75, 1.63], [0.12, 1.71, 4.12], [8.02, 3.4, 7.91], [4.67, 7.91, 6.61], [5.37, 5.53, 2.47], [0.32, 8.32, 6.0], [1.16, 5.06, 1.94], [3.31, 3.17, 7.75], [1.58, 3.62, 1.37], [7.22, 6.31, 1.39], [4.58, 1.86, 1.13], [5.01, 0.78, 4.53], [4.62, 0.74, 3.1], [5.67, 6.85, 3.09], [1.95, 3.9, 5.67], [3.32, 1.7, 7.52], [8.18, 4.67, 3.73], [4.81, 6.51, 0.25], [5.18, 6.69, 4.5], [1.25, 5.08, 3.48], [4.9, 7.9, 5.3], [7.44, 4.27, 2.52], [0.92, 0.57, 4.79], [6.48, 0.9, 4.74], [7.43, 4.54, 7.21], [3.83, 5.36, 6.56], [1.96, 6.17, 1.4], [4.49, 3.27, 0.57], [1.4, 7.44, 6.54], [7.36, 0.98, 3.48], [2.74, 3.11, 2.1], [6.16, 4.28, 4.5], [0.56, 2.54, 1.86], [5.31, 1.9, 2.41], [5.79, 4.02, 0.32], [7.79, 7.28, 0.42], [7.52, 2.99, 1.96], [4.27, 2.03, 4.84], [6.72, 1.95, 5.78], [2.67, 8.11, 0.49], [4.95, 0.65, 0.33], [4.4, 3.13, 5.73], [1.62, 6.28, 5.61], [7.12, 1.49, 0.79], [0.95, 2.69, 7.51], [1.07, 7.89, 3.72], [0.25, 1.29, 0.97], [5.33, 5.52, 6.56], [7.29, 6.22, 5.4], [2.22, 4.19, 4.2], [5.83, 5.62, 1.04], [7.64, 3.99, 4.9], [4.54, 0.89, 7.24], [4.01, 5.15, 2.26], [1.99, 1.42, 5.32], [6.76, 1.73, 2.3], [1.14, 5.02, 6.25], [1.91, 3.61, 8.21], [8.08, 5.13, 1.44], [5.91, 5.65, 5.23], [3.98, 3.8, 1.91], [6.36, 0.75, 8.14], [6.81, 7.69, 7.55], [2.93, 1.87, 4.2], [3.36, 3.89, 6.41], [2.14, 7.34, 7.67], [7.86, 6.14, 4.03], [3.37, 7.14, 3.11], [7.37, 7.61, 6.06], [8.32, 4.78, 0.01], [6.07, 4.39, 3.0], [3.07, 6.14, 5.47], [2.28, 8.1, 2.89], [4.96, 3.38, 4.38], [3.66, 5.67, 8.03], [4.99, 3.3, 2.89], [3.13, 1.0, 2.97], [1.14, 1.42, 8.21], [6.0, 4.32, 7.21], [8.0, 4.97, 5.98], [3.1, 6.04, 2.24]], "H": [[3.22, 4.56, 4.13], [1.01, 0.58, 7.61], [0.07, 0.83, 6.6], [2.58, 0.94, 6.11], [3.79, 4.76, 0.17], [0.22, 6.77, 8.22]]}}, "density": {"method": "It's an input.", "g_per_cm3": 3.46}, "pressure": {"method": "The static pressure at that density, in r²SCAN+rVV10 by our DFT code.", "known_error": "It was within 1.5 GPa of VASP's in 19 films. It depends on the quench, and isn't a prediction of a deposited film's stress.", "caution": "Some of these results are doubtful; see the notes after them.", "gpa": 39.3, "notes_on_the_results": {"caution": ["At this density the quenched network is strongly compressed, so the values below aren't those of a film that is free of stress."]}}, "thermal_conductivity": {"method": "Calculated by the harmonic theory of Allen and Feldman, in r²SCAN+rVV10 without spin, by our plane-wave PAW DFT code. That relaxed the cell's atoms again at its volume, to 0.003 eV/Å, and found its force constants by perturbation theory, at 500 eV and the k-point (¼, ¼, ¼). They were interpolated to 4×4×4 wavevectors. The long-ranged forces of the Born charges are left out in this cell, where the filled and empty levels at that k-point, which may be a defect's, lie within 0.5 eV, and the levels there are smeared by 0.05 eV. A mode's diffusivity sums its couplings to the others by the heat flux, and we gave that sum's delta function a Gaussian's standard deviation of 3.3 meV, which is four spacings of the lower half of the modes. The modes have Bose–Einstein statistics, and the structure is frozen at every temperature. Anharmonicity, the long free paths of sound waves, any electrons' heat and a film's interfaces are left out.", "known_error": "It failed its check, and can read far too low. For 17 films of silicon nitride, silicon and carbon at room temperature, it gave a median 0.7 of the measured value, and 0.4 to 1.0 for eight in ten. It told them apart no better than one constant does. Hydrogenated silicon came out at a third of the measured value, and a bulk diamond-like carbon at under a tenth. Three carbon films read 0.8 to 1.5 at room temperature, and 0.4 to 0.9 at 100 K.", "cautions": ["Some of these results are doubtful; see the notes after them."], "at_300_k_w_per_m_k": 2.63, "along_x_y_and_z_at_300_k_w_per_m_k": [2.59, 2.55, 2.73], "by_temperature_w_per_m_k": {"100 K": 0.473, "150 K": 1.01, "200 K": 1.59, "250 K": 2.14, "300 K": 2.63, "400 K": 3.4, "500 K": 3.93, "600 K": 4.29}, "notes_on_the_results": {"cautions": ["In this cell, halving or doubling the Gaussian changes the value at 300 K by 23%.", "In this cell, halving or doubling the Gaussian changes the value at 100 K by 59%."]}}, "run_times": ["r²SCAN+rVV10 relaxation, perturbation theory and Allen–Feldman sums in our DFT code (106 atoms): 265 s on 16 vCPUs (AMD EPYC)."]}